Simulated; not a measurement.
{"formula": "LiYbAs", "space_group": "Pnma", "property": "relaxed structure and formation energy", "method": {"name": "r²SCAN", "program": "our DFT code", "known_error": "On compounds other than oxides and halides in our tests, it missed measured formation enthalpies by 0.06 eV per atom and volumes by 1.6% on average."}, "notes": ["A learned potential took the relaxation's first steps, and DFT finished it. No distortion of lower symmetry was looked for, except any that an order of spins or orbitals brings, so the crystal may be unstable against one.", "The hull is built from a list of measured and predicted phases of these elements, in the same method. Most of those were relaxed by a learned potential and then loosely by DFT, which in a few left the potential's cell as it was.", "The formation energy is relative to bcc Li, fcc Yb and black As (not its usual form).", "A real form can lie above another if it is made at high pressure or temperature. DFT can also misrank two forms, as r²SCAN puts rutile above anatase, and hcp Co above bcc.", "r²SCAN binds trivalent Yb too weakly, by about 0.6 eV for each Yb atom beyond its usual error, and divalent YbCl₂ by 0.4, in our tests against measurement."], "caution": "Some of these results are doubtful; see the notes after them.", "structure": {"cell": {"a": 7.106, "b": 4.242, "c": 7.906}, "sites": [["Li", "4c", 0.1469, 0.25, 0.0662], ["Yb", "4c", 0.0192, 0.25, 0.6943], ["As", "4c", 0.2651, 0.25, 0.3937]], "relaxed_in": "r²SCAN", "before_relaxation": {"source": "a calculated one from the Materials Project", "space_group": "Pnma", "cell": {"a": 7.214, "b": 4.32, "c": 7.853}, "sites": [["Li", "4c", 0.1461, 0.25, 0.0698], ["Yb", "4c", 0.014, 0.25, 0.6975], ["As", "4c", 0.2688, 0.25, 0.3979]]}}, "values": {"formation_energy_eV_per_atom": -1.198, "energy_above_hull_meV_per_atom": 9, "cohesive_energy_eV_per_atom": 3.36, "band_gap_eV": 0.0, "states_at_fermi_level_per_eV_per_atom": 0.19, "unenhanced_sommerfeld_coefficient_mJ_per_K2_per_mol_of_atoms": 0.45, "density_g_per_cm3": 7.1, "volume_Å3_per_atom": 19.86, "magnetic_order": "none", "formation_energy_with_spin_orbit_eV_per_atom": -1.183, "band_gap_with_spin_orbit_eV": 0.0, "states_at_fermi_level_with_spin_orbit_per_eV_per_atom": null, "dimensions_of_bonding": 3, "is_polar": false, "nearest_neighbours_Å": {"Li–As": 2.6, "Yb–As": 2.95}, "neighbours": {"Li": "4 As (2 at 2.60, 1 at 2.72 and 1 at 2.73 Å), 6 Yb (3 at 3.08, 2 at 3.34 and 1 at 3.35 Å) and 2 Li at 3.15 Å [LiAs₄ tetrahedron, angles 101 to 115°]", "Yb": "5 As (1 at 2.95, 2 at 3.01 and 2 at 3.06 Å) and 6 Li (3 at 3.08, 2 at 3.34 and 1 at 3.35 Å) [1 more As at 3.72 Å]", "As": "4 Li (2 at 2.60, 1 at 2.72 and 1 at 2.73 Å) and 5 Yb (1 at 2.95, 2 at 3.01 and 2 at 3.06 Å)"}, "shortest_distances_of_other_pairs_Å": {"Yb–Yb": 3.66}, "lowest_mixture_of_other_formulas": [{"formula": "Yb4As3", "space_group": "I-43d", "share_of_atoms": 0.583, "formation_energy_eV_per_atom": -1.509, "structure_is_from": "the Materials Project"}, {"formula": "Li3As", "space_group": "P6_3/mmc", "share_of_atoms": 0.333, "formation_energy_eV_per_atom": -0.823, "structure_is_from": "the Materials Project"}, {"formula": "Li", "share_of_atoms": 0.083}], "energy_above_that_mixture_meV_per_atom": -44}, "notes_on_the_results": {"notes": ["The values with spin–orbit coupling rest on a further run, with no atom moved. All the others leave it out. In our tests on six compounds, our DFT code and VASP differed by 0.01 eV per atom on average in the coupling's effect on the formation energy. The states vary steeply with energy near the Fermi level, so their average can be far from the density at that level itself.", "The states at the Fermi level are averaged over about 0.1 eV. Its bands overlap so little that this average may be what gives it most of them, so they and the Sommerfeld coefficient are only rough.", "Through its 4 As, Li shares edges with 2 Li and 6 Yb, and corners with 8 Li (Li–As–Li 109 to 125°) and 8 Yb. Through its 5 As, Yb shares edges with 6 Li and 6 Yb, and corners with 8 Li and 8 Yb (Yb–As–Yb 135°).", "The crystal lies 9 meV per atom above another structure of this formula, one from our own calculations in space group P-62m. That structure has a formation energy of −1.206 eV per atom and 20.1 Å³ per atom, and is listed with 9 atoms in its primitive cell. On its own mesh of k-points, that structure's gap is 0.1 eV in r²SCAN (a full calculation, which looks between those k-points, may find it up to 1 eV narrower, or closed).", "The relaxed crystal is itself among the listed phases, one from the Materials Project, and the Materials Project or the COD lists a sample in its space group.", "No lower state came from starting with parallel spins.", "It has no gap, as the valence and conduction bands overlap, by at least 0.03 eV. r²SCAN puts ytterbium's filled 4f states too high, which often closes a gap. In that functional the crystal's electrons nearly fill whole bands, so the real one may well be a semiconductor.", "With spin–orbit coupling it has no gap, as the valence and conduction bands overlap by at least 0.06 eV. Without it there is none, as they overlap by at least 0.03 eV. The two overlaps come from different k-points, so a change in them needn't all be the coupling's."]}, "run_times": {"relaxation_and_ground_state": ["Our DFT code, r²SCAN single point, 4 runs (12 atoms): from 23 s (144 k-points, light settings) to 1.8 min (144 k-points, spin-polarised, light settings) on 4 vCPUs (AMD EPYC), summing to 4.2 min.", "Our DFT code, r²SCAN single point (12 atoms, 400 k-points): 25 s on 16 vCPUs (AMD EPYC).", "Our DFT code, r²SCAN relaxation (12 atoms, 160 k-points, 7 steps): 57 s on 16 vCPUs (AMD EPYC).", "Our DFT code, r²SCAN single point with band energies, 2 runs (12 atoms, 200 k-points): 19 s (bands at 184 k-points) and 46 s (bands at 526 k-points) on 16 vCPUs (AMD EPYC).", "Our DFT code, r²SCAN single point with band energies, 2 runs (12 atoms, 200 k-points): 37 s (bands at 32 k-points) and 38 s (bands at 17 k-points) on 4 vCPUs (AMD EPYC).", "Our DFT code, r²SCAN single point with density of states (12 atoms, 108 k-points, 864-point k-mesh for the density of states): 15 s on 16 vCPUs (AMD EPYC).", "Our DFT code, r²SCAN+SOC single point with density of states (12 atoms, 108 k-points, 864-point k-mesh for the density of states): 3.7 min on 16 vCPUs (AMD EPYC).", "Our DFT code, r²SCAN+SOC single point with band energies (12 atoms, 108 k-points, bands at 14 k-points): 88 s on 16 vCPUs (AMD EPYC).", "Together these used 2.5 vCPU-hours."]}}